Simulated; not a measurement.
{"material": "Ni(111) on N-ended TaN(11−21) (ε-TaN structure)", "family": "metal films on conducting carbides and nitrides", "design": {"metal": "Ni(111)", "substrate": "epsilon-TaN(11-21):N"}, "interface": "Ni(111) on N-ended TaN(11−21) (ε-TaN structure)", "metal_structure": "fcc", "model": "A clean film on a clean face, at 0 K. It is strained to a common cell with at least six of its atoms to a layer, and never to a smaller one or a multiple of that, even where the two lattices match, so it usually meets the face at many different sites. The work of adhesion is the work to part them, or twice the metal's surface energy if that is less. The contact angle follows from it by the Young–Dupré equation.", "method": "r²SCAN+rVV10 with PAW at 450 eV, in the DFT code. The learned potential PET-MAD searched for the face's reconstruction and the film's placing, and DFT relaxed the lowest that it found, with the ceramic's lower half held and the film's outer layers rigid. There is no dipole correction. Each material's crystal and surface energy, and an insulator's band edges, were calculated once beforehand, and aren't among this design's timed runs.", "check_against_measurements": {"summary": "The work of adhesion was compared with published wetting, mostly read at second hand (Samsonov 1980, Xiao 1996, Nicholas 1998, Frage 2002, and others). Nearly all is of liquid drops, whose works were divided by 0.78, the median ratio of the liquids' measured tensions to the calculated surface energies. Only six pairs on these crystals were scored, too few for a verdict. Changes between Ag, Cu, Co and Ni on TiN were 0.89 J/m² off, against 1.68 for predicting none. The one change of substrate was 2.7 J/m² off, against a single doubtful angle for Co on ZrN, so the least change is supported only for a change of metal. On TiN and TiC, Ag, Cu, Co and Sn came out 0.5 to 1.2 J/m² too high. Pairs that reacted in the laboratory or were disputed were left out, though some are allowed here, such as Co on TiC. The angle was not scored, and the height is unchecked. Those six are all on the rock salt structure. Two that were found later, Cu on Mo₂C and Ag on Ti₂SnC, were missed by 0.1 and 0.2 J/m². The second was calculated to wet fully, so its value is just twice silver's surface energy. The other structures are unchecked, as are films of Sb, Bi and compounds.", "properties": {"work of adhesion": {"bar": "missed, with an error in a change of 1.30 J/m² where at most 0.45 was allowed, on 4 independent changes where 8 were needed", "least_change_taken_as_resolved": "1.5 J/m²"}}}, "warnings": ["This face's ending names its highest atoms, or an ionic crystal's highest cation, which needn't make up its whole outer plane.", "The pair was screened for reactions by a potential with no spin, which can miss this metal's."], "work_of_adhesion_J_per_m2": 3.18, "work_to_part_J_per_m2": 3.18, "work_to_part_before_sides_relax_J_per_m2": 4.1, "work_to_part_by_PET_MAD_J_per_m2": 2.93, "given_back_as_sides_relax_J_per_m2": {"film": 0.48, "ceramic": 0.43}, "contact_angle_degrees": 73, "metal_surface_energy_J_per_m2": 2.47, "ceramic_surface_energy_mean_of_both_faces_J_per_m2": 3.29, "first_layer_above_highest_ceramic_atom_angstrom": 1.06, "first_layer_to_nearest_ceramic_atom": {"Ni–Ta": {"least_angstrom": 2.3, "mean_angstrom": 2.68, "film_atoms": 20, "film_atoms_near_the_least": 9, "near_means_within_angstrom": 0.35}, "Ni–N": {"least_angstrom": 1.88, "mean_angstrom": 2.41, "film_atoms": 20, "film_atoms_near_the_least": 10, "near_means_within_angstrom": 0.35}}, "in_the_top_angstrom_of_a_cell_of_the_bare_face": "2 N and 1 Ta", "area_angstrom2": 105.0, "film_principal_strains": [0.0513, -0.0402], "angle_as_laid_between_film_shortest_in_plane_bond_and_face_shortest_repeat_degrees": 7.2, "k_mesh": [3, 2, 1], "crystals": ["TaN is indexed in P-62m, with a = 5.189 Å, c = 2.904 Å, as DFT relaxed it. It started from the Crystallography Open Database's entry 2106407, which PET-MAD relaxed first."], "structure_relaxed_by_PET_MAD": {"cell_angstrom": [[6.792, 5.886, 0.0], [-4.255, 11.772, 0.0], [0.0, 0.0, 27.099]], "elements": ["Ta", "Ta", "Ta", "N", "N", "N", "N", "N", "N", "N", "N", "N", "Ta", "Ta", "Ta", "Ta", "Ta", "Ta", "Ta", "Ta", "Ta", "N", "N", "N", "N", "N", "N", "N", "N", "N", "Ta", "Ta", "Ta", "Ta", "Ta", "Ta", "Ta", "Ta", "Ta", "N", "N", "N", "N", "N", "N", "N", "N", "N", "Ta", "Ta", "Ta", "Ta", "Ta", "Ta", "Ta", "Ta", "Ta", "N", "N", "N", "N", "N", "N", "N", "N", "N", "Ta", "Ta", "Ta", "Ta", "Ta", "Ta", "Ta", "Ta", "Ta", "N", "N", "N", "N", "N", "N", "N", "N", "N", "Ta", "Ta", "Ta", "Ta", "Ta", "Ta", "Ni", "Ni", "Ni", "Ni", "Ni", "Ni", "Ni", "Ni", "Ni", "Ni", "Ni", "Ni", "Ni", "Ni", "Ni", "Ni", "Ni", "Ni", "Ni", "Ni", "Ni", "Ni", "Ni", "Ni", "Ni", "Ni", "Ni", "Ni", "Ni", "Ni", "Ni", "Ni", "Ni", "Ni", "Ni", "Ni", "Ni", "Ni", "Ni", "Ni", "Ni", "Ni", "Ni", "Ni", "Ni", "Ni", "Ni", "Ni", "Ni", "Ni", "Ni", "Ni", "Ni", "Ni", "Ni", "Ni", "Ni", "Ni", "Ni", "Ni", "Ni", "Ni", "Ni", "Ni", "Ni", "Ni", "Ni", "Ni", "Ni", "Ni", "Ni", "Ni", "Ni", "Ni", "Ni", "Ni", "Ni", "Ni", "Ni", "Ni"], "positions_angstrom": [[-0.193, 7.317, 13.652], [0.648, 13.148, 13.682], [5.884, 7.303, 13.756], [-2.887, 10.076, 13.7], [2.061, 4.299, 13.674], [2.898, 10.193, 13.624], [0.201, 15.04, 13.964], [-1.538, 3.263, 13.895], [0.021, 9.119, 14.549], [-0.554, 11.627, 13.151], [4.561, 5.856, 13.301], [-1.455, 5.842, 13.16], [0.956, 10.14, 13.072], [1.817, 16.031, 13.146], [0.063, 4.329, 13.15], [3.368, 12.139, 13.163], [-2.527, 12.044, 13.171], [2.524, 6.24, 13.181], [-2.018, 9.125, 12.134], [3.093, 3.262, 12.245], [3.947, 9.171, 12.239], [0.81, 5.964, 11.827], [1.653, 11.862, 11.788], [6.769, 5.929, 11.863], [-0.231, 9.774, 11.321], [0.61, 15.681, 11.346], [-1.061, 3.893, 11.327], [3.904, 13.338, 11.389], [-2.014, 13.353, 11.437], [3.104, 7.487, 11.451], [1.022, 7.999, 11.142], [1.849, 13.893, 11.128], [0.179, 2.106, 11.148], [-1.262, 6.028, 11.101], [-0.408, 11.912, 11.1], [4.689, 6.037, 11.164], [-3.395, 10.779, 10.261], [1.699, 4.904, 10.256], [2.542, 10.796, 10.231], [-0.616, 7.573, 9.768], [0.229, 13.459, 9.768], [5.33, 7.573, 9.768], [-1.631, 11.439, 9.424], [3.47, 5.553, 9.424], [4.315, 11.439, 9.424], [2.493, 15.014, 9.424], [0.802, 3.241, 9.424], [1.648, 9.128, 9.424], [-2.7, 7.691, 9.216], [-1.855, 13.577, 9.216], [3.246, 7.691, 9.216], [-0.436, 9.653, 9.216], [0.409, 15.539, 9.216], [-1.282, 3.767, 9.216], [0.267, 6.555, 8.24], [1.113, 12.441, 8.24], [6.214, 6.555, 8.24], [-2.008, 9.183, 7.776], [3.093, 3.297, 7.776], [3.938, 9.183, 7.776], [2.9, 13.083, 7.514], [1.209, 1.311, 7.514], [2.055, 7.197, 7.514], [0.223, 10.76, 7.514], [5.324, 4.874, 7.514], [-0.622, 4.874, 7.514], [2.683, 15.224, 7.27], [0.992, 3.452, 7.27], [1.837, 9.338, 7.27], [-1.865, 11.279, 7.268], [3.236, 5.393, 7.268], [4.081, 11.279, 7.268], [-1.084, 8.114, 6.273], [-0.238, 14.0, 6.273], [4.863, 8.114, 6.273], [-3.497, 10.895, 5.946], [1.604, 5.009, 5.946], [2.45, 10.895, 5.946], [0.676, 8.833, 5.5], [1.521, 14.719, 5.5], [-0.17, 2.947, 5.5], [-2.049, 6.472, 5.503], [-1.203, 12.358, 5.503], [3.898, 6.472, 5.503], [2.627, 12.909, 5.502], [0.936, 1.137, 5.502], [1.782, 7.023, 5.502], [0.432, 11.007, 5.502], [5.533, 5.121, 5.502], [-0.413, 5.121, 5.502], [2.505, 17.053, 15.555], [1.145, 14.952, 15.618], [6.267, 18.677, 15.772], [4.763, 16.618, 15.513], [1.686, 19.287, 16.034], [0.181, 17.345, 15.327], [5.48, 21.1, 15.132], [3.956, 19.037, 15.394], [0.892, 21.579, 15.62], [-0.64, 19.609, 15.504], [4.634, 23.475, 15.637], [3.232, 21.324, 15.688], [0.044, 24.021, 15.619], [-1.431, 21.98, 15.488], [3.835, 25.777, 15.592], [2.342, 23.631, 15.728], [3.406, 14.361, 14.647], [-2.282, 24.282, 15.586], [2.939, 28.184, 15.705], [1.344, 26.064, 15.761], [3.796, 17.685, 17.554], [2.324, 15.562, 17.568], [0.835, 13.527, 17.625], [6.106, 17.311, 17.659], [2.989, 20.023, 17.714], [1.437, 17.795, 17.687], [-0.044, 15.88, 17.508], [5.272, 19.782, 17.552], [2.088, 22.307, 17.663], [0.561, 20.316, 17.703], [-0.849, 18.248, 17.551], [4.449, 22.084, 17.616], [1.243, 24.675, 17.67], [-0.249, 22.649, 17.583], [-1.732, 20.623, 17.572], [3.597, 24.424, 17.643], [0.366, 27.088, 17.641], [-1.067, 25.058, 17.537], [-2.575, 22.962, 17.609], [2.725, 26.744, 17.668], [5.062, 18.314, 19.598], [3.576, 16.254, 19.598], [2.091, 14.194, 19.598], [0.606, 12.134, 19.598], [4.211, 20.669, 19.598], [2.725, 18.608, 19.598], [1.24, 16.548, 19.598], [-0.245, 14.488, 19.598], [3.36, 23.023, 19.598], [1.874, 20.963, 19.598], [0.389, 18.903, 19.598], [-1.096, 16.843, 19.598], [2.508, 25.377, 19.598], [1.023, 23.317, 19.598], [-0.462, 21.257, 19.598], [-1.947, 19.197, 19.598], [1.657, 27.732, 19.598], [0.172, 25.672, 19.598], [-1.313, 23.612, 19.598], [-2.798, 21.552, 19.598], [2.514, 17.137, 21.599], [1.029, 15.077, 21.599], [6.336, 18.903, 21.599], [4.85, 16.843, 21.599], [1.663, 19.491, 21.599], [0.178, 17.431, 21.599], [5.484, 21.257, 21.599], [3.999, 19.197, 21.599], [0.812, 21.846, 21.599], [-0.673, 19.786, 21.599], [4.633, 23.612, 21.599], [3.148, 21.552, 21.599], [-0.039, 24.2, 21.599], [-1.524, 22.14, 21.599], [3.782, 25.966, 21.599], [2.297, 23.906, 21.599], [3.365, 14.783, 21.599], [-2.376, 24.495, 21.599], [2.931, 28.32, 21.599], [1.446, 26.26, 21.599]]}, "structure_relaxed_by_DFT": {"cell_angstrom": [[6.792, 5.886, 0.0], [-4.255, 11.772, 0.0], [0.0, 0.0, 27.099]], "elements": ["Ta", "Ta", "Ta", "N", "N", "N", "N", "N", "N", "N", "N", "N", "Ta", "Ta", "Ta", "Ta", "Ta", "Ta", "Ta", "Ta", "Ta", "N", "N", "N", "N", "N", "N", "N", "N", "N", "Ta", "Ta", "Ta", "Ta", "Ta", "Ta", "Ta", "Ta", "Ta", "N", "N", "N", "N", "N", "N", "N", "N", "N", "Ta", "Ta", "Ta", "Ta", "Ta", "Ta", "Ta", "Ta", "Ta", "N", "N", "N", "N", "N", "N", "N", "N", "N", "Ta", "Ta", "Ta", "Ta", "Ta", "Ta", "Ta", "Ta", "Ta", "N", "N", "N", "N", "N", "N", "N", "N", "N", "Ta", "Ta", "Ta", "Ta", "Ta", "Ta", "Ni", "Ni", "Ni", "Ni", "Ni", "Ni", "Ni", "Ni", "Ni", "Ni", "Ni", "Ni", "Ni", "Ni", "Ni", "Ni", "Ni", "Ni", "Ni", "Ni", "Ni", "Ni", "Ni", "Ni", "Ni", "Ni", "Ni", "Ni", "Ni", "Ni", "Ni", "Ni", "Ni", "Ni", "Ni", "Ni", "Ni", "Ni", "Ni", "Ni", "Ni", "Ni", "Ni", "Ni", "Ni", "Ni", "Ni", "Ni", "Ni", "Ni", "Ni", "Ni", "Ni", "Ni", "Ni", "Ni", "Ni", "Ni", "Ni", "Ni", "Ni", "Ni", "Ni", "Ni", "Ni", "Ni", "Ni", "Ni", "Ni", "Ni", "Ni", "Ni", "Ni", "Ni", "Ni", "Ni", "Ni", "Ni", "Ni", "Ni"], "positions_angstrom": [[-0.219, 7.308, 13.632], [0.628, 13.126, 13.697], [5.84, 7.27, 13.734], [-2.915, 10.09, 13.696], [2.086, 4.313, 13.638], [2.934, 10.174, 13.58], [0.228, 15.046, 13.957], [-1.505, 3.271, 13.868], [-0.016, 9.136, 14.508], [-0.563, 11.592, 13.139], [4.539, 5.811, 13.254], [-1.464, 5.811, 13.141], [0.986, 10.121, 13.07], [1.809, 16.008, 13.121], [0.075, 4.304, 13.139], [3.364, 12.112, 13.169], [-2.539, 12.029, 13.189], [2.518, 6.234, 13.198], [-2.022, 9.13, 12.13], [3.099, 3.25, 12.217], [3.966, 9.146, 12.19], [0.807, 5.984, 11.846], [1.658, 11.872, 11.804], [6.778, 5.954, 11.853], [-0.24, 9.784, 11.304], [0.603, 15.68, 11.322], [-1.057, 3.896, 11.31], [3.907, 13.347, 11.37], [-2.019, 13.353, 11.408], [3.084, 7.479, 11.401], [1.013, 7.999, 11.131], [1.847, 13.89, 11.127], [0.178, 2.105, 11.142], [-1.26, 6.026, 11.098], [-0.408, 11.915, 11.1], [4.688, 6.033, 11.147], [-3.412, 10.791, 10.246], [1.686, 4.915, 10.247], [2.535, 10.8, 10.223], [-0.616, 7.573, 9.768], [0.229, 13.459, 9.768], [5.33, 7.573, 9.768], [-1.631, 11.439, 9.424], [3.47, 5.553, 9.424], [4.315, 11.439, 9.424], [2.493, 15.014, 9.424], [0.802, 3.241, 9.424], [1.648, 9.128, 9.424], [-2.7, 7.691, 9.216], [-1.855, 13.577, 9.216], [3.246, 7.691, 9.216], [-0.436, 9.653, 9.216], [0.409, 15.539, 9.216], [-1.282, 3.767, 9.216], [0.267, 6.555, 8.24], [1.113, 12.441, 8.24], [6.214, 6.555, 8.24], [-2.008, 9.183, 7.776], [3.093, 3.297, 7.776], [3.938, 9.183, 7.776], [2.9, 13.083, 7.514], [1.209, 1.311, 7.514], [2.055, 7.197, 7.514], [0.223, 10.76, 7.514], [5.324, 4.874, 7.514], [-0.622, 4.874, 7.514], [2.683, 15.224, 7.27], [0.992, 3.452, 7.27], [1.837, 9.338, 7.27], [-1.865, 11.279, 7.268], [3.236, 5.393, 7.268], [4.081, 11.279, 7.268], [-1.084, 8.114, 6.273], [-0.238, 14.0, 6.273], [4.863, 8.114, 6.273], [-3.497, 10.895, 5.946], [1.604, 5.009, 5.946], [2.45, 10.895, 5.946], [0.676, 8.833, 5.5], [1.521, 14.719, 5.5], [-0.17, 2.947, 5.5], [-2.049, 6.472, 5.503], [-1.203, 12.358, 5.503], [3.898, 6.472, 5.503], [2.627, 12.909, 5.502], [0.936, 1.137, 5.502], [1.782, 7.023, 5.502], [0.432, 11.007, 5.502], [5.533, 5.121, 5.502], [-0.413, 5.121, 5.502], [2.507, 17.064, 15.581], [1.171, 14.952, 15.631], [6.243, 18.677, 15.784], [4.775, 16.619, 15.577], [1.695, 19.317, 16.012], [0.191, 17.344, 15.416], [5.502, 21.106, 15.173], [3.955, 19.045, 15.411], [0.889, 21.59, 15.617], [-0.654, 19.597, 15.526], [4.626, 23.468, 15.652], [3.226, 21.335, 15.723], [0.028, 24.034, 15.642], [-1.45, 22.003, 15.493], [3.819, 25.787, 15.599], [2.328, 23.645, 15.755], [3.424, 14.327, 14.623], [-2.3, 24.281, 15.614], [2.941, 28.187, 15.717], [1.352, 26.062, 15.784], [3.808, 17.683, 17.591], [2.335, 15.582, 17.604], [0.839, 13.53, 17.638], [6.123, 17.317, 17.681], [2.986, 20.028, 17.735], [1.451, 17.832, 17.7], [-0.025, 15.877, 17.548], [5.279, 19.779, 17.593], [2.104, 22.31, 17.686], [0.577, 20.318, 17.719], [-0.86, 18.245, 17.577], [4.459, 22.074, 17.644], [1.253, 24.675, 17.693], [-0.235, 22.648, 17.603], [-1.715, 20.619, 17.588], [3.602, 24.432, 17.663], [0.379, 27.083, 17.675], [-1.059, 25.058, 17.57], [-2.569, 22.955, 17.63], [2.736, 26.753, 17.689], [5.07, 18.307, 19.631], [3.585, 16.247, 19.631], [2.1, 14.187, 19.631], [0.615, 12.127, 19.631], [4.219, 20.662, 19.631], [2.734, 18.601, 19.631], [1.249, 16.541, 19.631], [-0.236, 14.481, 19.631], [3.368, 23.016, 19.631], [1.883, 20.956, 19.631], [0.398, 18.896, 19.631], [-1.088, 16.836, 19.631], [2.517, 25.37, 19.631], [1.032, 23.31, 19.631], [-0.453, 21.25, 19.631], [-1.938, 19.19, 19.631], [1.666, 27.725, 19.631], [0.181, 25.665, 19.631], [-1.304, 23.604, 19.631], [-2.79, 21.544, 19.631], [2.523, 17.13, 21.632], [1.038, 15.07, 21.632], [6.344, 18.896, 21.632], [4.859, 16.836, 21.632], [1.672, 19.484, 21.632], [0.186, 17.424, 21.632], [5.493, 21.25, 21.632], [4.008, 19.19, 21.632], [0.821, 21.839, 21.632], [-0.665, 19.779, 21.632], [4.642, 23.605, 21.632], [3.157, 21.544, 21.632], [-0.03, 24.193, 21.632], [-1.516, 22.133, 21.632], [3.791, 25.959, 21.632], [2.306, 23.899, 21.632], [3.374, 14.776, 21.632], [-2.367, 24.488, 21.632], [2.94, 28.313, 21.632], [1.455, 26.253, 21.632]]}, "run_times": ["search of a film's placings with PET-MAD (170 atoms): 134 s on 16 vCPUs (Intel Xeon).", "r²SCAN+rVV10 relaxation of a slab (170 atoms): 789 s on 60 vCPUs (AMD EPYC).", "r²SCAN+rVV10 relaxation of a slab, 4 runs (80 to 90 atoms): 68 to 2,766 s each on 16 vCPUs (AMD EPYC)."]}